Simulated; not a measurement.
{"formula": "Ta2Pt3S8", "space_group": "Pbam", "property": "Raman spectrum", "method": {"name": "harmonic modes at Γ, from force constants, Born charges and Raman tensors by perturbation theory in r²SCAN, with Placzek's formula for a powder's areas at 532 nm and 300 K, off resonance", "program": "The DFT code, with our own scripts for the modes, their symmetries and their areas", "known_error": "In our tests on 40 insulators, half of 110 measured Raman lines were met within 1.4%, and nine in ten within 7%; the line of largest area was the one that is measured strongest in 8 of 10 crystals (whose spectra we took from memory), and no efficiency was set against a measured one."}, "notes": ["Strongest means of largest area. Widths aren't calculated, and a narrow line may stand taller.", "Only a few kinds of bond are examined in naming a mode's motion, so it may also stretch others.", "The values leave out spin–orbit coupling."], "caution": "Some of these results are doubtful; see the notes after them.", "structure": {"cell": {"a": 10.618, "b": 14.634, "c": 3.46}, "sites": [["Pt", "2a", 0, 0, 0], ["Pt", "4g", 0.1416, 0.2751, 0], ["Ta", "4h", 0.199, 0.8761, 0.5], ["S", "4g", 0.0321, 0.8427, 0], ["S", "4g", 0.2204, 0.9982, 0], ["S", "4h", 0.0703, 0.372, 0.5], ["S", "4h", 0.2362, 0.7107, 0.5]], "relaxed_in": "r²SCAN", "starting_structure": "a calculated one from the Materials Project"}, "values": {"lines_allowed_by_symmetry": 36, "strongest_line_cm-1": 283, "strongest_line_percent_of_area": 21, "strongest_line_efficiency_1e-9_per_cm_per_sr": 8400, "total_efficiency_1e-9_per_cm_per_sr": 39000, "lines": [{"frequency_cm-1": 21, "symmetry": "B2g", "area_percent_of_strongest": null, "kinetic_energy_and_motion": "Pt 39%, Ta 38%, S 24%"}, {"frequency_cm-1": 32, "symmetry": "Ag", "area_percent_of_strongest": null, "kinetic_energy_and_motion": "Pt 54%, Ta 24%, S 22%"}, {"frequency_cm-1": 36, "symmetry": "B3g", "area_percent_of_strongest": null, "kinetic_energy_and_motion": "Pt 46%, Ta 32%, S 22%"}, {"frequency_cm-1": 51, "symmetry": "B1g", "area_percent_of_strongest": "<1", "kinetic_energy_and_motion": "Pt 58%, Ta 21%, S 21%"}, {"frequency_cm-1": 67, "symmetry": "Ag", "area_percent_of_strongest": 10, "kinetic_energy_and_motion": "Pt 51%, Ta 33%, S 16%"}, {"frequency_cm-1": 82, "symmetry": "B1g", "area_percent_of_strongest": 2, "kinetic_energy_and_motion": "Pt 58%, Ta 25%, S 17%"}, {"frequency_cm-1": 92, "symmetry": "B3g", "area_percent_of_strongest": 3, "kinetic_energy_and_motion": "Ta 42%, Pt 31%, S 27%"}, {"frequency_cm-1": 93, "symmetry": "B2g", "area_percent_of_strongest": "<1", "kinetic_energy_and_motion": "Pt 39%, Ta 35%, S 26%"}, {"frequency_cm-1": 105, "symmetry": "B1g", "area_percent_of_strongest": 3, "kinetic_energy_and_motion": "Ta 58%, S 21%, Pt 21%"}, {"frequency_cm-1": 108, "symmetry": "Ag", "area_percent_of_strongest": "<1", "kinetic_energy_and_motion": "Ta 54%, S 24%, Pt 22%"}, {"frequency_cm-1": 158, "symmetry": "B1g", "area_percent_of_strongest": 22, "kinetic_energy_and_motion": "Ta 54%, Pt 37%"}, {"frequency_cm-1": 160, "symmetry": "Ag", "area_percent_of_strongest": 74, "kinetic_energy_and_motion": "Pt 47%, Ta 45%"}, {"frequency_cm-1": 238, "symmetry": "B2g", "area_percent_of_strongest": 6, "kinetic_energy_and_motion": "S 100%; stretches Ta–S"}, {"frequency_cm-1": 241, "symmetry": "B3g", "area_percent_of_strongest": 2, "kinetic_energy_and_motion": "S 99%; stretches Ta–S"}, {"frequency_cm-1": 248, "symmetry": "B1g", "area_percent_of_strongest": "<1", "kinetic_energy_and_motion": "S 89%"}, {"frequency_cm-1": 249, "symmetry": "Ag", "area_percent_of_strongest": 3, "kinetic_energy_and_motion": "S 89%"}, {"frequency_cm-1": 280, "symmetry": "B3g", "area_percent_of_strongest": 1, "kinetic_energy_and_motion": "S 74%, Ta 26%; stretches Ta–S"}, {"frequency_cm-1": 280, "symmetry": "B2g", "area_percent_of_strongest": 26, "kinetic_energy_and_motion": "S 73%, Ta 27%; stretches Ta–S"}, {"frequency_cm-1": 283, "symmetry": "Ag", "area_percent_of_strongest": 100, "kinetic_energy_and_motion": "S 86%"}, {"frequency_cm-1": 285, "symmetry": "B1g", "area_percent_of_strongest": 44, "kinetic_energy_and_motion": "S 89%"}, {"frequency_cm-1": 311, "symmetry": "B1g", "area_percent_of_strongest": "<1", "kinetic_energy_and_motion": "S 84%; stretches Ta–S"}, {"frequency_cm-1": 314, "symmetry": "B3g", "area_percent_of_strongest": 2, "kinetic_energy_and_motion": "S 100%; stretches Pt–S"}, {"frequency_cm-1": 314, "symmetry": "B2g", "area_percent_of_strongest": 3, "kinetic_energy_and_motion": "S 99%; stretches Pt–S"}, {"frequency_cm-1": 317, "symmetry": "Ag", "area_percent_of_strongest": 14, "kinetic_energy_and_motion": "S 88%; stretches Ta–S"}, {"frequency_cm-1": 322, "symmetry": "B3g", "area_percent_of_strongest": "<1", "kinetic_energy_and_motion": "S 78%, Pt 22%; stretches Pt–S"}, {"frequency_cm-1": 322, "symmetry": "B2g", "area_percent_of_strongest": "<1", "kinetic_energy_and_motion": "S 78%, Pt 22%; stretches Pt–S"}, {"frequency_cm-1": 337, "symmetry": "B1g", "area_percent_of_strongest": "<1", "kinetic_energy_and_motion": "S 98%; stretches Pt–S"}, {"frequency_cm-1": 342, "symmetry": "Ag", "area_percent_of_strongest": 12, "kinetic_energy_and_motion": "S 97%; stretches Pt–S"}, {"frequency_cm-1": 343, "symmetry": "B1g", "area_percent_of_strongest": 6, "kinetic_energy_and_motion": "S 98%"}, {"frequency_cm-1": 345, "symmetry": "Ag", "area_percent_of_strongest": 20, "kinetic_energy_and_motion": "S 97%"}, {"frequency_cm-1": 368, "symmetry": "Ag", "area_percent_of_strongest": 13, "kinetic_energy_and_motion": "S 81%; stretches Pt–S and Ta–S"}, {"frequency_cm-1": 372, "symmetry": "B1g", "area_percent_of_strongest": "<1", "kinetic_energy_and_motion": "S 82%; stretches Pt–S and Ta–S"}, {"frequency_cm-1": 395, "symmetry": "Ag", "area_percent_of_strongest": 37, "kinetic_energy_and_motion": "S 94%; stretches Ta–S and Pt–S"}, {"frequency_cm-1": 395, "symmetry": "B1g", "area_percent_of_strongest": 5, "kinetic_energy_and_motion": "S 93%; stretches Ta–S and Pt–S"}, {"frequency_cm-1": 404, "symmetry": "Ag", "area_percent_of_strongest": 51, "kinetic_energy_and_motion": "S 100%; stretches Pt–S"}, {"frequency_cm-1": 408, "symmetry": "B1g", "area_percent_of_strongest": 7, "kinetic_energy_and_motion": "S 99%; stretches Pt–S"}], "optical_modes_by_where_symmetry_allows_them": {"Raman": "12Ag + 12B1g + 6B2g + 6B3g", "infrared": "6B1u + 13B2u + 13B3u", "neither Raman nor infrared": "7Au"}, "mean_electronic_permittivity": 10.28}, "ground_state": {"method": "r²SCAN", "program": "dft", "energy_above_hull_meV_per_atom": 0, "magnetic_order": "none"}, "notes_on_the_results": {"notes": ["Its lines under 50 cm⁻¹ aren't counted among the strongest, in the shares or in the efficiencies. They lie close to the laser's own line, and their areas go nearly as the inverse square of an unsure frequency. As calculated, and in percent of the strongest line above 50 cm⁻¹, those areas are 2 at 21, 3 at 32 and 23 at 36 cm⁻¹.", "The line at 160 cm⁻¹ is 74% as strong as the strongest, so the calculation's error could make them change places.", "A spectrum might not resolve the strongest and the line at 284.5 cm⁻¹. As one line, they would have an efficiency of 12067 × 10⁻⁹ per cm and steradian, but only vibrations that symmetry makes equal count as one line here.", "In the vibration at 283 cm⁻¹, with the largest move of an atom taken as 0.1 Å, the first-order changes of length include −0.01 to +0.04 Å for Pt–S (2.33 to 2.52 Å long, and changing most at 2.36) and −0.07 to +0.02 Å for Ta–S (2.45 to 2.52 Å long, and changing most at 2.45).", "For the three strongest lines above 50 cm⁻¹, the sites with at least 15% of the kinetic energy are: S3 (47%) and S4 (37%) in the Ag line at 283 cm⁻¹; Pt2 (47%) and Ta (45%) in the Ag line at 160 cm⁻¹; S1 (59%) and S2 (22%) in the Ag line at 404 cm⁻¹. An element's sites are numbered in the structure's order.", "With a least direct gap of only 1.02 eV in r²SCAN, the Raman strengths are rough, and in our test a gap of 1.2 eV gave ZnO the wrong strongest line. They grow fast as a gap narrows, so any error in the gap shows in them, and a laser of 2.33 eV that is near the real gap, or above it, gives other strengths, by resonance.", "A separate calculation of its harmonic spectrum, by frozen waves, found no imaginary mode at its own wavevectors.", "The remaining notes are on the crystal's structure and ground state.", "At its size, the gap in r²SCAN is typically 20 to 40% too narrow, by our tests, and can be under half the real one."]}, "run_times": {"this_property": ["r²SCAN DFPT Γ-point phonons, permittivity and Born charges with their ground state (26 atoms, 60 k-points, 300-point k-mesh for the density and further k-points of its own for the field's response): 4.4 min on 16 vCPUs (AMD EPYC).", "r²SCAN DFPT Raman tensors and χ⁽²⁾ with their ground state (26 atoms, 42 k-points, 408-point k-mesh for the density and further k-points of its own for the field's response): 58 min on 16 vCPUs (Intel Xeon).", "Together these used 17 vCPU-hours."]}}